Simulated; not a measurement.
{"defect": "Al in place of Hf", "place": "8.0 Å from the electrode's outer plane at interface 1, in the monoclinic HfO₂", "stack": "monoclinic HfO₂(010) between Mo(110) electrodes with 5.6 more O per nm²", "series": ["Al in place of the oxide's cation, in a stack of monoclinic HfO₂(010) between Mo(110) electrodes with 5.6 more O per nm², by its depth"], "model": "The clean cell has 255 atoms and an area of 107 Å², with sides of 10.6 and 10.2 Å. It repeats the electrode and the oxide with no vacuum, so it's a shorted capacitor with two interfaces, whose outer planes of metal are 21.5 Å apart. The electrode is 5 atomic planes of bcc Mo(110). It's strained by +2.5% and −1.0% in the plane, to fit the oxide, which has r²SCAN's lattice. The oxide has 6 O atoms beyond its formula for each interface. From interface 1 to 2, its planes of 8 cations have 14, 16, 16, 16, 16, 16, 16 and 14 O atoms before, between and after them. The learned potential PET-MAD annealed its faces from 2200 K, with springs that kept the electrode whole and the layers from mixing. r²SCAN took the lowest of 3 such stacks, tried 14 local disturbances on it (none of the last round lowered it by over 0.06 eV), and relaxed its atoms and period. It is one model, and a real interface has many structures.", "method": "Plane-wave PAW DFT, with waves that fade out about a cutoff of 510 eV and end at 561, a shifted 2×2×1 k-mesh and 0.2 eV of Gaussian smearing, extrapolated to none. The meta-GGA r²SCAN and the screened hybrid HSE06 each relaxed all the atoms, and the meta-GGA LAK is a single point on r²SCAN's structures. Each functional's last run had a search for lower electronic states, and a free spin unless a note says otherwise. A hybrid gives the oxide the widest gap of these, and is the least suited to the metal. The learned potential PET-MAD relaxed 14 starts at this site. r²SCAN relaxed 4 of the resulting forms, and then the lowest with its ions moved as for a higher and a lower charge. HSE06 began from r²SCAN's lowest, from any near rival of another charge, and with those moves if a level lay near the Fermi level. Before r²SCAN's lowest form was chosen, another learned potential relaxed 64 distortions of the best so far, which gave no new form to try. The lattice is the clean stack's. Every formation energy includes r²SCAN's step to a 4×4×1 mesh, which is −0.01 eV. The oxide's band edges are its bulk's in the same functional, lined up by the potential at its inner atoms. The cell is neutral, so any charge on the defect comes from the electrodes, whose Fermi level sets it. Every value is for this cell's 9.4 × 10¹³ defects per cm², with no correction to a lone defect. Inside the oxide that density favours smaller charges, lowers a positive defect's levels and raises a negative one's. No value has vibrations or temperature.", "known_errors": "Against 10 measured barriers for electrons, in stacks with stoichiometric interfaces, HSE06 was 1.34 eV off on average (42% of their size), mostly too low. That failed our check, as it did no better between like cases than predicting no change. Against 8 measured barriers for electrons, in stacks with oxidised interfaces, HSE06 was 0.80 eV off on average (25% of their size), mostly too low. That failed our check, as it did no better between like cases than predicting no change. A defect's shift of the barrier had the measured sign in 9 of 9 cases in HSE06, as a median over sites, though 7 of those medians were under 0.1 eV. No formation energy or size of a shift was checked. Where this model's barriers differ from a real gate's, a defect inside the oxide can take another charge there, and its energy differs by about its charge times that. In r²SCAN, doubling the cell's area (at one k-point) lowered the formation energies of charged defects inside the oxide by 0.07 to 0.21 eV in HfO₂ (four cases, averaging 3.5% of their mean size) and by 0.4 to 0.5 eV in SiO₂ (three, 23%). It moved two in amorphous Al₂O₃ by −0.1 and +0.7 eV, the second of which had rebuilt the small cell's glass, and two at an interface by up to 0.06 eV. A harder search, from other random starts, agreed within 0.02 eV in 22 of 23 sampled cases, and lowered one O vacancy in a glass by 1.4 eV (23%). Both used only PET-MAD. Further starts from another learned potential lowered 5 of 50 cases by over 0.1 eV, by a median of 0.4 eV (19%) and up to 4.8, and the method says whether this case had those. No search annealed, so a lower form can still be missed, above all in a glass.", "conventions": "A formation energy exchanges atoms with fcc Al and hcp Hf. A solid element has its r²SCAN structure and no spin, and a hybrid's energy for a metal is a doubtful zero. Edges and peaks count from the Fermi level, and the near atoms' places from the defect, with z rising through the oxide from interface 1 to 2. The barrier runs from the Fermi level to the oxide's conduction edge, and HSE06's is for its own relaxed stack. The bands' shift fades towards a far electrode because the two are shorted. A peak is one in the density of Kohn–Sham states on the oxide's atoms near the defect, between −5 and +2.8 eV, and isn't a charge transition level. An orbital of both spins that lay wholly on those atoms would count as two states. The defect's charge state counts from the clean site, and is inferred from the count of electrons, the spin and the electrode's gain of Bader electrons, where those agree. Other charge states are given if they were found within 0.7 eV in r²SCAN, or 0.35 in HSE06. The electrode's gain is a tenth to four fifths of the charge, since the oxide's polarisation offsets part of it, and its outer layer can take part.", "the_site_in_the_clean_stack_in_r²SCAN": [{"atom": "Hf133", "bonds_angstrom": ["O 2.05", "O 2.05", "O 2.13", "O 2.14", "O 2.16", "O 2.24", "O 2.25"], "bader_charge": 2.73}], "formation_energy_eV": {"HSE06": 2.45, "LAK": 2.28, "r²SCAN": 2.37}, "inferred_charge_state": {"HSE06": "−1", "LAK": "−1", "r²SCAN": "−1"}, "electron_barrier_of_the_clean_interface_eV": {"HSE06": 1.67, "LAK": 1.47, "r²SCAN": 1.32}, "agreement_of_the_functionals": {"formation_energy": "the same sign in all, with a spread of 0.17 eV, or 7% of its mean size"}, "relaxed_structure": {"HSE06": {"bonds_angstrom": {"Al256": {"O141": 1.85, "O129": 1.91, "O117": 1.97, "O123": 2.05, "O144": 2.06, "O149": 2.17}}, "largest_move_of_a_host_atom_angstrom": {"within 5 Å": 0.35, "beyond": 0.09}, "near_atoms_angstrom": {"Al256": [0.0, 0.0, 0.0], "O141": [0.13, -1.54, 1.03], "O129": [-1.57, -0.87, -0.66], "O117": [1.03, -0.79, -1.47], "O123": [-0.93, 1.47, -1.08], "O144": [1.34, 1.01, 1.19], "O149": [-1.23, 1.0, 1.49], "O126": [1.76, 1.76, -1.34], "Hf137": [-1.59, -2.61, 0.37], "Hf113": [-2.44, 0.17, -2.16], "Hf159": [0.21, 2.37, 2.43], "Hf139": [-2.38, 2.4, 0.36], "Hf112": [2.76, 0.16, -2.17], "O153": [-2.52, -1.59, 1.89], "Hf111": [0.22, 2.4, -2.62], "O121": [-0.21, -3.47, -1.18], "O152": [2.79, -1.59, 1.85]}}, "r²SCAN": {"bonds_angstrom": {"Al256": {"O141": 1.85, "O129": 1.92, "O117": 1.97, "O123": 2.05, "O144": 2.05, "O149": 2.12}}, "largest_move_of_a_host_atom_angstrom": {"within 5 Å": 0.35, "beyond": 0.1}}}, "electrons": {"HSE06": {"oxide_edges_nearest_the_defect_in_the_clean_stack_eV": {"valence": -4.05, "conduction": 1.63}, "those_edges_as_the_layer_of_defects_shifts_them_eV": {"valence": -3.75, "conduction": 1.93}, "peaks_that_it_adds_in_that_gap": "none found", "bader_electrons_gained_by_the_electrode": -0.39, "bader_charges": {"Al256": 2.59, "O141": -1.45, "O129": -1.44, "O117": -1.45, "O123": -1.48, "O144": -1.48, "O149": -1.44}, "their_changes_from_the_clean_stack": {"O141": -0.09, "O129": -0.08, "O117": -0.09, "O123": -0.07, "O144": -0.07, "O149": -0.03}, "spin_on_the_near_atoms_muB": 0.0, "shift_of_the_oxide's_bands_eV_by_distance_from_that_interface": {"4 Å": 0.19, "8 Å": 0.3, "12 Å": 0.25, "15 Å": 0.18, "17 Å": 0.09}}, "LAK": {"oxide_edges_nearest_the_defect_in_the_clean_stack_eV": {"valence": -3.37, "conduction": 1.43}, "those_edges_as_the_layer_of_defects_shifts_them_eV": {"valence": -3.09, "conduction": 1.71}, "peaks_that_it_adds_in_that_gap": "none found", "bader_electrons_gained_by_the_electrode": -0.39, "bader_charges": {"Al256": 2.6, "O141": -1.46, "O129": -1.44, "O117": -1.46, "O123": -1.48, "O144": -1.48, "O149": -1.45}, "their_changes_from_the_clean_stack": {"O141": -0.09, "O129": -0.08, "O117": -0.09, "O123": -0.07, "O144": -0.07, "O149": -0.04}, "spin_on_the_near_atoms_muB": 0.0, "shift_of_the_oxide's_bands_eV_by_distance_from_that_interface": {"4 Å": 0.19, "8 Å": 0.27, "12 Å": 0.24, "15 Å": 0.16, "17 Å": 0.08}}, "r²SCAN": {"oxide_edges_nearest_the_defect_in_the_clean_stack_eV": {"valence": -3.3, "conduction": 1.28}, "those_edges_as_the_layer_of_defects_shifts_them_eV": {"valence": -3.03, "conduction": 1.55}, "peaks_that_it_adds_in_that_gap": "none found", "bader_electrons_gained_by_the_electrode": -0.36, "bader_charges": {"Al256": 2.6, "O141": -1.44, "O129": -1.42, "O117": -1.43, "O123": -1.46, "O144": -1.46, "O149": -1.43}, "their_changes_from_the_clean_stack": {"O141": -0.1, "O129": -0.08, "O117": -0.1, "O123": -0.07, "O144": -0.07, "O149": -0.04}, "spin_on_the_near_atoms_muB": 0.0, "shift_of_the_oxide's_bands_eV_by_distance_from_that_interface": {"4 Å": 0.18, "8 Å": 0.26, "12 Å": 0.23, "15 Å": 0.15, "17 Å": 0.08}}}, "run_times": ["search of the defect's forms with the learned potential PET-MAD (255 atoms): 115 s on 16 vCPUs (AMD EPYC).", "relaxation with r²SCAN (255 atoms): 154 s on 16 vCPUs (AMD EPYC).", "single point with r²SCAN, 4 runs (255 atoms): 282 to 3,078 s each on 32 vCPUs (AMD EPYC, AMD EPYC 9755, Intel Xeon).", "relaxation with r²SCAN, 6 runs (255 atoms): 399 to 770 s each on 32 vCPUs (AMD EPYC, Intel Xeon).", "relaxations with a learned potential, and not DFT (255 atoms): 11 s on one shared H100.", "single point with HSE06, 2 runs (255 atoms): 253 to 279 s each on one H100.", "relaxation with HSE06 (255 atoms): 40 s on one H200.", "single point with HSE06 (255 atoms): 215 s on one H200.", "relaxation with HSE06 (255 atoms): 55 s on one H100.", "single point with LAK, 2 runs (255 atoms): 1,455 to 3,631 s each on 32 vCPUs (AMD EPYC, AMD EPYC 9755)."]}